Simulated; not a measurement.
{"property": "capture of carriers at a defect's level", "host": "rutile SnO₂", "formula": "SnO2", "space_group": "P4_2/mnm", "defect": "Mn on a site of Sn", "symbol": "Mn_Sn", "level": "(0/-1)", "series": ["Capture at the levels of Mn_Sn in rutile SnO₂", "Capture at the (0/-1) level of Mn_Sn in rutile SnO₂, alone and with a neighbouring defect", "Capture at the (0/-1) level of defects on a site of Sn in rutile SnO₂", "Capture at the (0/-1) level of Mn on a cation's site, in several hosts"], "method": "Every value is calculated by DFT, and not measured, in our plane-wave PAW DFT code. Each is under its method's name: the screened hybrid HSE06; DD-r²SCAN, which is r²SCAN with a share of 1/ε∞ = 0.243 of unscreened exact exchange; the middle-range hybrid HISS; or plain r²SCAN, whose gap is too narrow. The cell has 120 sites, on r²SCAN's lattice, with one mean-value k-point and smooth cutoffs centred on 510 eV (HSE06 and HISS) and 540 eV (DD-r²SCAN and r²SCAN). Each charge's start came from a search of many sites, shapes and spins in r²SCAN and HSE06. HSE06 relaxed those starts. To find two states that a downhill path joins, one charge's structure is then given the other charge and relaxed. Each method relaxed both states at those spins, and followed each along the line through the minima, with closed shells kept unpolarised. Lower electronic states were searched for at both minima's structures, and not at the other points. The points take a looser SCF tolerance than the default, which moved a test's energy by under 0.2 meV. Where the carrier leaves its orbital on the defect, the difference of the two curves is extended as a straight line. Levels have Kumagai and Oba's correction (Phys. Rev. B 89, 195205), and count from that method's own band edges. The ions beyond the cell are added, as a second vibration that a point charge displaces, to the relaxation energies, Huang–Rhys factors, light, barriers and cross-sections. Cross-sections follow Alkauskas, Yan and Van de Walle (Phys. Rev. B 90, 075202), on each method's anharmonic curves. All take HSE06's electron–phonon coupling with the bands within 26 meV of the edge, uncorrected for the cell's charge, and a point charge's Sommerfeld factor at HSE06's harmonic mean mass. That analysis is by our own code. There is no spin–orbit coupling, dispersion term, vibrational entropy or narrowing of the gap by vibrations.", "lab_check": {"result": "This kind missed most of the marks that were set before it was compared with measurements. Only its levels passed. The figures are HSE06's, mostly for Si, Ge and GaN, and no gate oxide or silicon nitride was checked.", "levels": "Passed in HSE06 and DD-r²SCAN, and missed in the other two. 55 of 57 were found, and missed by 0.13 eV on average (10% of the gap), and by up to 0.67. DD-r²SCAN's missed by 0.13, HISS's by 0.18 and r²SCAN's by 0.28. Differences within a host missed by 0.14 eV, which is 90% of their mean size, though those over 0.2 eV had the right sign in 93% of pairs. The only three in oxides (Ga₂O₃ and ZnO) were all about 0.4 eV too shallow (34 to 71% of their depth). HSE06's gaps of GaN and AlN are 8% too narrow, and the other hybrids' 5 to 16% too wide. Oxides' gaps may be further off.", "relaxation_energies": "Missed. 20 were too large by 0.17 eV on average (53% of the measured mean), as an offset and not a factor, and the other hybrids' were larger still. In GaN about 0.07 eV of that comes from how the measured ones are defined. Changes within a host were good to 28%, and those over 0.1 eV had the right sign in 96% of pairs. Ten phonon energies were 37% too low, largely as they leave out the ions beyond the cell.", "light": "Missed. All 16 energies were too low, by 0.45 eV on average (17%; DD-r²SCAN's missed by 12% and HISS's by 11%) and by up to 1.3 in ZnO, though changes over 0.2 eV within a host all had the right sign. Ten widths in GaN were within 11% on average, but their order was unreliable.", "cross_sections": "Missed badly. 30 of 44 got a value. The 16 that release under three times their relaxation energy were off by a median factor of 10, and by up to 10⁵. The other 14 were off by a median factor of about 6,000, and by up to 10¹⁰ or more, nearly all too low, as were all 7 at attractive centres.", "barriers": "Missed. The cross-sections' own had a value for only 11, which missed by 0.02 eV on average, or as much as their size. Of the 16 classical barriers on the curves, 8 were under 0.1 eV, and the rest were 0.12 to 2.3 eV. So a high barrier or a small cross-section here doesn't show that the real capture is slow."}, "known_error": "A random sample, of 69 levels of 25 defects, was repeated in HSE06 in a cell about twice as large, at one k-point. In gaps over 2 eV the levels moved by 0.3% of the gap on average, the relaxation energies by 1.5% of their mean and the barriers by 5% of theirs. In narrower gaps those were 1.3%, 7% and 27%, the last mostly in a few cases. Cross-sections typically moved under twofold, but at worst by over 10⁵ (in Ge). By the later, fuller set of those repeats, about one in nine distances between the minima, and one in seven Huang–Rhys factors, moved by 10% or more. Searching 26 crossings in all coordinates changed their barriers by about 20% of their mean, and lowered 5 by over 0.1 eV. In a small cell, VASP's HSE06 repeated 172 sums of the two relaxation energies to 0.3% of their mean in the wider gaps, and to 0.5% in the narrower. In one more it ended in another electronic state, and was 55% higher. A barrier that rests on an extended curve is rough. Searching 47 defects again, with three times the random moves, found a state that was over 0.1 eV lower at 5 of their 154 stable charges (3%), all in oxides.", "definitions": "Q is the mass-weighted distance along the straight line from the higher charge's minimum (x = 0) to the lower's (x = 1). A charge's relaxation energy is its energy at the other's structure above its own minimum. Its phonon energy is from the cell's curvature along Q about that minimum, and its Huang–Rhys factor counts the phonons in its relaxation. A barrier on the curves is the least classical energy at which the two states meet, with the carrier at its band's edge. Tunnelling or a crossing off the line can make a real activation energy far lower, and a repulsive centre's field adds to it. Marcus's is (released − λ)²/4λ, for the mean relaxation energy λ, where the two are within twofold. A capture is inverted if it releases more than the final charge's relaxation energy. Light's energies are vertical ones, between the level and that band's edge. They're given where they lie in the gap and both charges keep the carrier on the defect, and don't show that it glows. A width is at half height, for a Gaussian. It takes one vibration along the line for all those in the cell, and so is narrower than they would give wherever soft and stiff ones both take part. A cross-section is for direct capture by many phonons alone, into one final structure, and is the coefficient over √(3kT/m), with the density-of-states mass. It leaves out capture through excited or hydrogen-like states, other vibrations, Auger capture and light, so a real one can be far larger. The carrier is taken to be in its band, though many oxides trap holes by themselves. A host's atom between the sites, with an empty site beside it, has sometimes just swung aside by about 1 Å, with its bonds whole. A small v is a vacancy.", "notes_with_values_in_HSE06_unless_they_name_another_method": ["Some of these results are doubtful; see the notes after them."], "band_gap_eV": {"HSE06": 2.86, "DD-r²SCAN": 3.99, "HISS": 4.05, "r²SCAN": 1.78}, "level_above_valence_band_eV": {"HSE06": 2.37, "DD-r²SCAN": 2.68, "HISS": 2.53, "r²SCAN": 2.14}, "distance_between_the_minima_u½Å": {"HSE06": 1.77, "DD-r²SCAN": 1.77, "HISS": 1.83, "r²SCAN": 1.64}, "longest_move_of_an_atom_Å": {"HSE06": 0.19, "DD-r²SCAN": 0.18, "HISS": 0.21, "r²SCAN": 0.16}, "part_of_each_relaxation_energy_from_ions_beyond_the_cell_eV": 0.28, "states": [{"charge": 0, "net_spin_μB": 3, "structure_in_HSE06": "One Mn lies on a 6-fold site of Sn, with 6 O at 1.94 to 1.95 Å.", "relaxation_energy_eV": {"HSE06": 1.09, "DD-r²SCAN": 1.11, "HISS": 1.19, "r²SCAN": 0.97}, "phonon_energy_meV": {"HSE06": 50, "DD-r²SCAN": 51, "HISS": 52, "r²SCAN": 49}, "Huang_Rhys_factor": {"HSE06": 20.0, "DD-r²SCAN": 20.0, "HISS": 21.0, "r²SCAN": 18.0}}, {"charge": -1, "net_spin_μB": 4, "structure_in_HSE06": "One Mn lies on a 6-fold site of Sn, with 6 O at 1.96 to 2.13 Å.", "relaxation_is_a_rough_one_from_an_extended_curve_in": "r²SCAN", "relaxation_energy_eV": {"HSE06": 1.12, "DD-r²SCAN": 1.21, "HISS": 1.28, "r²SCAN": 0.88}, "phonon_energy_meV": {"HSE06": 47, "DD-r²SCAN": 48, "HISS": 48, "r²SCAN": 45}, "Huang_Rhys_factor": {"HSE06": 22.0, "DD-r²SCAN": 23.0, "HISS": 24.0, "r²SCAN": 17.0}}], "electron_capture": {"reaction": "Mn_Sn(0) + e⁻ → Mn_Sn(-1)", "centre": "neutral", "energy_released_eV": {"HSE06": 0.5, "DD-r²SCAN": 1.31, "HISS": 1.52, "r²SCAN": -0.36}, "barrier_rests_on_an_extended_curve_in": "DD-r²SCAN and HISS", "barrier_on_the_curves_eV": {"HSE06": 0.09, "DD-r²SCAN": 0.0, "HISS": 0.01}, "Marcus's_barrier_eV": {"HSE06": 0.08, "DD-r²SCAN": 0.01, "HISS": 0.02, "r²SCAN": 0.45}, "emitted_light_eV": {"DD-r²SCAN": 0.11, "HISS": 0.25}, "absorbed_light_that_frees_the_carrier_eV": {"HSE06": 1.58, "DD-r²SCAN": 2.42, "HISS": 2.71, "r²SCAN": 0.61}, "direct_multiphonon_cross_section_at_300_K_cm²": {"HSE06": 1.2e-16, "DD-r²SCAN": 3.4e-15, "HISS": 2.9e-15, "r²SCAN": 2.3e-23}, "its_range_among_the_hybrids_in_decades": 1.5, "in_HSE06": {"coupling_eV_per_u½Å": 0.038, "coupling_taken_at": "Mn_Sn(-1)", "Sommerfeld_factor_at_300_K": 1.0, "coefficient_at_300_K_cm³_per_s": 2.9e-09, "cross_section_cm²": {"150 K": 7.9e-17, "450 K": 1.7e-16}, "its_activation_energy_near_300_K_eV": 0.02}}, "hole_capture": {"reaction": "Mn_Sn(-1) + h⁺ → Mn_Sn(0)", "centre": "attractive", "energy_released_eV": {"HSE06": 2.37, "DD-r²SCAN": 2.68, "HISS": 2.53, "r²SCAN": 2.14}, "Marcus's_barrier_eV": {"HSE06": 0.36, "DD-r²SCAN": 0.5, "HISS": 0.34, "r²SCAN": 0.4}, "emitted_light_eV": {"HSE06": 1.28, "DD-r²SCAN": 1.57, "HISS": 1.34, "r²SCAN": 1.17}, "its_width_at_0_K_eV": {"HSE06": 0.55, "DD-r²SCAN": 0.55, "HISS": 0.57, "r²SCAN": 0.53}, "absorbed_light_that_frees_the_carrier_eV": {"DD-r²SCAN": 3.88, "HISS": 3.8}, "doubts_on_the_cross_section": "The coupling along the line is very weak, as it is where symmetry forbids it, so other vibrations, or a band just past the edge, may carry the capture. An attractive centre often captures much faster through its hydrogen-like states.", "direct_multiphonon_cross_section_at_300_K_cm²": {"HSE06": 2.7e-22, "DD-r²SCAN": 3.8e-24, "HISS": 1.6e-22, "r²SCAN": 7.6e-22}, "its_range_among_the_hybrids_in_decades": 1.9, "in_HSE06": {"coupling_eV_per_u½Å": 0.0005, "coupling_taken_at": "Mn_Sn(-1)", "Sommerfeld_factor_at_300_K": 17.0, "coefficient_at_300_K_cm³_per_s": 2.7e-15, "cross_section_cm²": {"150 K": 1.4e-22, "450 K": 8.5e-22}, "its_activation_energy_near_300_K_eV": 0.06}}, "agreement_between_methods": {"the_level_lies": {"in the gap's upper half": "HSE06, DD-r²SCAN and HISS", "outside the gap": "r²SCAN"}, "the_lower_barrier_on_the_curves_is": {"the electron's": "HSE06, DD-r²SCAN and HISS", "neither, within 0.05 eV or both too high": "r²SCAN"}, "the_electron's_capture_is": {"not inverted": "HSE06 and r²SCAN", "inverted": "DD-r²SCAN and HISS"}, "the_hole's_capture_is": {"inverted": "HSE06, DD-r²SCAN, HISS and r²SCAN"}, "range_of_λ_among_the_hybrids_as_percent_of_its_mean": 11}, "atoms_in_HSE06": {"orbital_that_takes_the_carrier": "By Löwdin's projections at x = 0.5 and one k-point, which can make like atoms differ, it has 48% on Mn1 (mostly d), 13% on O3 (mostly p), 13% on O4 (mostly p), 7% on O5 (mostly p) and 7% on O6 (mostly p), and 2% on the half of the atoms that is furthest from the defect.", "bonds_and_near_distances_that_change_most_Å_from_0_to_-1": ["O4–Mn1 1.935 → 2.127", "O3–Mn1 1.935 → 2.126", "Sn3–O3 2.091 → 1.995", "Sn2–O4 2.091 → 1.995", "O6–Mn1 1.953 → 2.030", "O4–Sn1 2.083 → 2.007"], "columns": "atom | place at x = 0, in Å from the defect's middle | move to x = 1, in Å | moments at x = 0 and 1, in μB | Bader charges likewise", "nearest_atoms": ["Mn1 | 0.00 0.00 0.00 | 0.00 0.00 0.00 | 2.94 3.71 | 2.11 1.94", "O1 | -0.88 0.88 1.48 | 0.01 -0.01 0.04 | 0.00 0.01 | -1.23 -1.28", "O2 | 0.88 -0.88 -1.48 | -0.01 0.01 -0.04 | 0.00 0.01 | -1.23 -1.28", "O3 | -0.88 0.88 -1.48 | -0.07 0.07 -0.16 | 0.00 0.06 | -1.23 -1.32", "O4 | 0.88 -0.88 1.48 | 0.07 -0.07 0.16 | 0.00 0.06 | -1.23 -1.32", "O5 | -1.38 -1.38 0.00 | -0.06 -0.05 0.00 | 0.00 0.03 | -1.23 -1.28", "O6 | 1.38 1.38 0.00 | 0.06 0.05 0.00 | 0.00 0.03 | -1.23 -1.28", "Sn1 | 0.00 0.00 3.15 | 0.02 -0.02 0.01 | 0.01 0.01 | 2.62 2.62", "Sn2 | 2.35 -2.36 1.58 | 0.01 -0.01 0.03 | 0.00 0.01 | 2.62 2.62", "Sn3 | -2.35 2.36 -1.58 | -0.01 0.01 -0.03 | 0.00 0.01 | 2.62 2.62", "O7 | 3.27 -1.44 3.19 | 0.06 -0.04 0.04 | 0.00 0.00 | -1.31 -1.32"]}, "curves_in_HSE06": {"columns": "x | Q in u½Å | the cell's energy in eV above its own minimum, of Mn_Sn(0) | of Mn_Sn(-1). Brackets mark a point that the curve leaves out, as one charge's electrons are changing their state there or before it, and a dash one that wasn't obtained.", "points": ["-1.45 | -2.58 | 2.639 | –", "-1.11 | -1.97 | 1.431 | –", "-0.76 | -1.35 | 0.626 | (1.944)", "-0.40 | -0.71 | 0.159 | (1.463)", "0.00 | 0.00 | 0.000 | (0.842)", "0.25 | 0.44 | 0.056 | 0.486", "0.50 | 0.89 | 0.217 | 0.214", "0.75 | 1.33 | 0.471 | 0.053", "1.00 | 1.77 | 0.808 | 0.000", "1.41 | 2.49 | 1.513 | 0.132", "1.87 | 3.32 | 2.509 | 0.587", "2.37 | 4.19 | (3.571) | 1.386", "2.90 | 5.14 | – | 2.584"]}, "host_crystal": {"primitive_cell_Å": ["0.0000 0.0000 3.2007", "4.7596 0.0000 0.0000", "0.0000 4.7596 0.0000"], "supercell_matrix": [[-2, 2, -1], [2, -1, -2], [-2, -2, 1]], "nearest_image_Å": 12.4, "means_over_directions_in_r²SCAN": {"optical_permittivity": 4.12, "static_permittivity": 11.2, "mean_longitudinal_optical_phonon_meV": 79}, "masses_of_one_band_and_valley_in_HSE06": {"electron": {"density_of_states": 0.23, "harmonic_mean": 0.23}, "hole": {"density_of_states": 1.4, "harmonic_mean": 1.4}}}, "notes_on_the_results": {"notes_with_values_in_HSE06_unless_they_name_another_method": ["In HSE06 and HISS the carrier changes its orbital on the defect between the minima. The curves keep to one orbital, so barriers beyond that change are less sure.", "In r²SCAN the level lies outside the gap, so one of the two charges would give up its carrier to a band."]}, "run_times": ["HSE06 relaxation and search for lower electronic states in our DFT code, 3 runs (120 atoms): 23 to 34 s each on one H100.", "HSE06 in our DFT code: both charges' relaxations, the points of both curves, and the searches for lower electronic states (120 atoms): 190 s on one H100.", "HSE06 relaxation of the perfect supercell, and band edges in the primitive cell, in our DFT code (120 atoms): 16 s on one H200.", "HSE06 electron–phonon couplings with the band edges in our DFT code (120 atoms): 128 s on one H100.", "DD-r²SCAN in our DFT code: both charges' relaxations, the points of both curves, and the searches for lower electronic states (120 atoms): 260 s on one H100.", "DD-r²SCAN relaxation of the perfect supercell, and band edges in the primitive cell, in our DFT code (120 atoms): 12 s on one H200.", "HISS in our DFT code: both charges' relaxations, the points of both curves, and the searches for lower electronic states (120 atoms): 237 s on one H100.", "HISS relaxation of the perfect supercell, and band edges in the primitive cell, in our DFT code (120 atoms): 22 s on one H200.", "r²SCAN in our DFT code: both charges' relaxations, the points of both curves, and the searches for lower electronic states (120 atoms): 777 s on 32 vCPUs (AMD EPYC 9755).", "r²SCAN relaxation of the perfect supercell, and band edges in the primitive cell, in our DFT code (120 atoms): 14 s on 32 vCPUs (Intel Xeon)."]}